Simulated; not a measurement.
{"formula": "In2O3", "space_group": "R-3c", "property": "surface energy and band edges", "of": {"face": "(0 0 0 1)", "termination": "In, with 3 O at 0.87 Å beneath it as cut"}, "method": {"name": "r²SCAN on a slab, with HSE06 for the band edges that are marked so", "program": "dft", "known_error": "In our tests on ten faces, ionisation energies were on average 0.4 eV off in HSE06 and 0.8 in r²SCAN, and up to 1.1 and 1.7 too low (MgO), and seven faces' affinities 0.3 and 0.4 eV off on average, and up to 0.9 and 1.2; the surface energy is untested."}, "notes": ["The band edges are the crystal's own, and leave out the face's states in the gap.", "The cut breaks 22.8 In–O (2.26 Å) bonds per nm², for the two new faces together.", "The slab is bare and stoichiometric. A learned potential (PET-OMat) chose its cut and starting positions, from which r²SCAN relaxed it, with its middle held. A reconstruction may have been missed.", "The remaining notes are on the crystal's structure and ground state.", "The measured crystal that matches it was made under high pressure, and may be only metastable at normal pressure.", "A real form can lie above another if it is made at high pressure or temperature. DFT can also misrank two forms, as r²SCAN puts rutile above anatase, and hcp Co above bcc.", "The gap of an oxide of Zn, Cd, In or tetravalent Sn in r²SCAN is often half the real one."], "caution": "The crystal's structure or ground state is in some doubt; see the notes after the results.", "values": {"surface_energy_J_per_m2": 1.36, "ionisation_energy_eV": 6.66, "electron_affinity_eV": 4.86, "ionisation_energy_hse06_eV": 7.34, "electron_affinity_hse06_eV": 4.6, "gap_at_face_eV": 1.58, "filled_surface_states_above_valence_top_eV": 0.22, "tensile_surface_stress_averaged_over_directions_N_per_m": -2.1, "outer_atoms_move_out_from_slab_middle_A": {"In": -0.7}}, "measured": ["Measured on In2O3 (Ia-3): electron affinity 4.45 eV.", "Measured on In2O3 (Ia-3): electron affinity 4.5 eV.", "Measured on In2O3 (Ia-3): ionisation energy 8.15 eV."], "structure": {"cell": {"a": 5.508, "c": 14.559}, "sites": [["In", "12c", 0, 0, 0.1429], ["O", "18e", 0.2966, 0, 0.25]], "relaxed_in": "r²SCAN", "starting_structure": "a measured one from the Crystallography Open Database", "slab": {"atoms": 50, "thickness_A": 24.3, "surface_cell": {"a": 5.51, "b": 5.51, "gamma": 120.0}}}, "ground_state": {"method": "r²SCAN", "program": "dft", "energy_above_hull_meV_per_atom": 21, "magnetic_order": "none"}, "notes_on_the_results": {"notes": ["The remaining notes are on the crystal's structure and ground state.", "The crystal lies 21 meV per atom above another structure of this formula, a measured one (COD 2310009) in space group Ia-3."]}, "run_times": {"this_property": ["The learned potential PET-OMat, first guess at the structure, which DFT may not use (10 atoms): 8 s on 4 vCPUs (Intel Xeon).", "The learned potential PET-OMat, screening and relaxations of candidate slabs, 3 runs (at most 128 atoms): from 41 s (1 face) to 5.7 min (13 faces) on 16 vCPUs (AMD EPYC), summing to 7.6 min.", "r²SCAN relaxation in a fixed cell, 6 runs (9 k-points, cell with vacuum): from 17 s (30 atoms, 3 steps) to 74 s (50 atoms, 5 steps) on 16 vCPUs (AMD EPYC), summing to 4.0 min.", "r²SCAN single point, 8 runs: from 6 s (10 atoms, 80 k-points) to 43 s (30 atoms, 16 k-points, cell with vacuum) on 4 vCPUs (AMD EPYC), summing to 2.2 min.", "r²SCAN single point, 4 runs (16 k-points, cell with vacuum): from 12 s (30 atoms) to 29 s (50 atoms) on 16 vCPUs (AMD EPYC), summing to 87 s.", "r²SCAN single point with band energies, 3 runs (50 atoms, 16 k-points, cell with vacuum): from 21 s (bands at 14 k-points) to 70 s (bands at 38 k-points) on 16 vCPUs (AMD EPYC), summing to 2.4 min.", "r²SCAN single point with band energies (10 atoms, 4×4×4 k-mesh, bands at 1 k-point): 4 s on 4 vCPUs (AMD EPYC).", "HSE06 single point with band energies, 2 runs (10 atoms, 4×4×4 k-mesh, bands at 1 k-point): 13 to 46 s each on 16 vCPUs.", "HSE06 single point, 3 runs (30 atoms, 9 k-points, cell with vacuum): 63 s to 4.7 min each on 16 vCPUs (AMD EPYC), summing to 7.2 min.", "Together these used 6.5 vCPU-hours.", "These runs were for 3 cuts of its faces together."]}}